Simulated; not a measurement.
{"formula": "Ni2MnGa", "space_group": "Fm-3m", "property": "relaxed structure and ground state", "method": {"name": "OFR2", "program": "VASP 6.6.1", "in_general": "The crystal is relaxed with density functional theory in VASP, a plane-wave PAW code, using OFR2, a meta-GGA functional that takes the density's Laplacian in place of the orbitals' kinetic energy, with spin. DFT starts from a learned potential's guess (PET-MAD or PET-OMat) where that lies near the starting structure, and from the starting structure too where the guess goes far. A few collinear magnetic orders are tried wherever a moment survives, and the relaxation keeps the starting symmetry unless such an order lowers it. All this is at 0 K, for perfectly ordered crystals, without zero-point energy, spin–orbit coupling, a Hubbard U or long-range dispersion forces. VASP gives the energies, forces and stresses, and our own optimiser moves the atoms and the cell, with the stress corrected for the finite cutoff. In our tests 14 of 17 magnets with up to four atoms gave a result, for 4 to 38 core-hours each, and most larger ones hadn't after three hours on 16 CPUs. Its stress missed its energy's slope by enough to move the volumes of elemental H, Mn and Fe by 4 to 5%, and its forces on Zr were noisy by up to 0.08 eV/Å. Two elements that it doesn't take here converged in it to energies that seem too low by over 0.1 eV per atom, and a compound could do the same.", "caveats": ["In our tests this functional took one or more elements, which it isn't run on, to energies that seem too low by over 0.1 eV per atom. A compound could do the same."]}, "values": {"volume_Å3_per_atom": 11.74, "density_g_per_cm3": 8.56, "formation_energy_eV_per_atom": -0.303, "band_gap_eV": 0.0, "magnetic_order": "ferromagnetic", "net_spin_moment_μB_per_formula_unit": 4.26, "largest_atomic_spin_moment_μB": 3.37}, "structure": {"cell": {"a": 5.727}, "sites": [["Ni", "8c", 0.25, 0.25, 0.25], ["Mn", "4a", 0, 0, 0], ["Ga", "4b", 0.5, 0.5, 0.5]], "relaxed_in": "OFR2", "starting_structure": "a calculated one from the Materials Project", "before_relaxation": {"space_group": "Fm-3m", "cell": {"a": 5.768}, "sites": [["Ni", "8c", 0.25, 0.25, 0.25], ["Mn", "4a", 0, 0, 0], ["Ga", "4b", 0.5, 0.5, 0.5]]}}, "notes_on_the_results": {"notes": ["Relaxed Ni₂MnGa: space group Fm-3m, 4 atoms in the primitive cell, 11.74 Å³ per atom, 8.56 g/cm³", "Neighbours: Ni has 4 Mn at 2.48 Å, 4 Ga at 2.48 Å and 6 Ni at 2.86 Å. Mn has 8 Ni at 2.48 Å and 6 Ga at 2.86 Å. Ga has 8 Ni at 2.48 Å and 6 Mn at 2.86 Å.", "Formation energy: −0.303 eV per atom, from ferromagnetic fcc Ni (space group Fm-3m), antiferromagnetic γ-Mn (space group I4/mmm, not its usual form) and α-Ga (space group Cmce).", "Magnetism: ferromagnetic, with a net moment of 4.26 μB per formula unit (μ₀M = 1.056 T). The moments within atomic spheres, whose radii are about 0.4 of each atom's shortest bond and so grow with it, are Ni 0.43, Mn 3.37 μB.", "This is the lowest state found from six collinear starts. On the structure relaxed from parallel spins, rougher runs with fewer k-points give the states these energies in meV per Mn, by the share of Mn–Mn pairs that are opposed: parallel, 0; 1/4 at 4.04 Å and half at 5.72 Å, +51; 2/3 at 4.04 Å and 1/3 at 5.72 Å, +77; half at 4.04 Å and all at 5.72 Å, +82. With each relaxed and with the full k-points, the best other state of short period lies 85 meV per Mn higher. An order that turns over less often, as with two layers up and two down, or unevenly, as with one spin in four, lies closer to parallel spins, at +51 meV per Mn in the rougher runs, but isn't counted as the best other state. At least one more order whose period is longer than the shortest in its direction lies closer too, and isn't counted either. The list leaves out further states, from +105 up.", "Band gap (OFR2): none, so it is a metal. The density of states at the Fermi level, averaged over about 0.1 eV, is 0.67 per eV per atom. Its spin polarisation is 37%, in favour of the minority spin."]}, "run_times": {"this_calculation": ["VASP, OFR2 single point, 5 runs (spin-polarised, light settings): from 99 s (4 atoms, 8×8×8 k-mesh) to 5.3 min (8 atoms, 256 k-points) on 4 vCPUs (AMD EPYC), summing to 15 min.", "VASP, OFR2 single point, 3 runs (spin-polarised): from 6.8 min (16 atoms, 128 k-points, light settings) to 13 min (8 atoms, 500 k-points) on 16 vCPUs (AMD EPYC), summing to 27 min.", "The learned potential PET-OMat, finite-difference Hessian to precondition DFT's relaxation, 3 runs: from 10 s to 12 s (both of those: 4 atoms) on 4 vCPUs (AMD EPYC), summing to 32 s.", "VASP, OFR2 relaxation, 3 runs (spin-polarised): from 7.1 min (4 atoms, 432 k-points, 2 steps) to 27 min (8 atoms, 242 k-points, 5 steps) on 16 vCPUs, summing to 45 min.", "VASP, OFR2 single point with band energies (4 atoms, 13×13×13 k-mesh, bands at 96 k-points, spin-polarised): 3.8 min on 16 vCPUs (AMD EPYC).", "Together these used 21 vCPU-hours."]}}